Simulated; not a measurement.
{"formula": "Rh6CuZn5", "space_group": "Immm", "property": "relaxed structure and formation energy", "method": {"name": "r²SCAN", "program": "dft", "known_error": "On alloys and other crystals with few anions or none in our tests, it missed measured formation enthalpies by 0.05 eV per atom and volumes by 1.5% on average. Its competing phases and elements may have used any of our builds. Put on one zero, their energies agreed within 0.13 meV per atom in nine of ten, but about one magnetic run in fifty ended in another state."}, "notes": ["A learned potential took the relaxation's first steps, and DFT finished it. No distortion of lower symmetry was looked for, except any that an order of spins or orbitals brings, so the crystal may be unstable against one.", "The hull is built from a list of measured and predicted phases of these elements, in the same method. Most of those were relaxed by a learned potential and then loosely by DFT, which in a few left the potential's cell as it was.", "In our tests the cohesive energies of 22 transition metals missed by 0.4 eV per atom on average, and a compound carries its elements' errors in proportion.", "The states at the Fermi level are averaged over about 0.1 eV.", "A label such as Rh1 counts that element's sites, in the structure's order.", "The formation energy is relative to fcc Rh, fcc Cu and hcp Zn.", "Our list of phases has no other structure of this formula, so none was compared."], "values": {"formation_energy_eV_per_atom": -0.333, "energy_above_hull_meV_per_atom": 30, "cohesive_energy_eV_per_atom": 3.99, "band_gap_eV": 0.0, "states_at_fermi_level_per_eV_per_atom": 0.82, "unenhanced_sommerfeld_coefficient_mJ_per_K2_per_mol_of_atoms": 1.93, "density_g_per_cm3": 10.56, "volume_Å3_per_atom": 13.21, "magnetic_order": "none", "dimensions_of_bonding": 3, "is_polar": false, "nearest_neighbours_Å": {"Rh–Cu": 2.57, "Rh–Zn": 2.57}, "neighbours": {"Rh1": "6 Zn (2 at 2.57, 2 at 2.58 and 2 at 2.59 Å), 2 Cu at 2.57 Å and 6 Rh (1 at 2.96, 4 at 2.97 and 1 at 3.00 Å)", "Rh2": "1 Cu at 2.57 Å, 7 Zn (6 at 2.58 and 1 at 2.59 Å) and 6 Rh (3 at 2.97, 1 at 2.98 and 2 at 2.99 Å)", "Cu": "8 Rh at 2.57 Å and 6 Zn (4 at 2.97 and 2 at 2.98 Å)", "Zn1": "8 Rh at 2.58 Å, 2 Cu at 2.98 Å and 4 Zn at 2.98 Å", "Zn2": "8 Rh (2 at 2.57, 4 at 2.58 and 2 at 2.59 Å), 2 Cu at 2.97 Å and 4 Zn (2 at 2.98 and 2 at 2.99 Å)", "Zn3": "8 Rh (6 at 2.58 and 2 at 2.59 Å) and 6 Zn (4 at 2.98 and 2 at 2.99 Å)"}, "lowest_mixture_of_other_formulas": [{"formula": "RhZn", "space_group": "Pm-3m", "share_of_atoms": 0.833, "formation_energy_eV_per_atom": -0.436, "structure_is_from": "the Materials Project"}, {"formula": "Cu", "share_of_atoms": 0.083}, {"formula": "Rh", "share_of_atoms": 0.083}], "energy_above_that_mixture_meV_per_atom": 30}, "structure": {"cell": {"a": 4.214, "b": 5.953, "c": 12.639}, "sites": [["Rh", "4g", 0, 0.2484, 0], ["Rh", "8l", 0, 0.2507, 0.3339], ["Cu", "2b", 0, 0.5, 0.5], ["Zn", "2c", 0.5, 0.5, 0], ["Zn", "4i", 0, 0, 0.166], ["Zn", "4j", 0.5, 0, 0.3333]], "relaxed_in": "r²SCAN", "before_relaxation": {"source": "a calculated one from the Alexandria database", "space_group": "Immm", "cell": {"a": 4.276, "b": 6.042, "c": 12.811}, "sites": [["Rh", "4g", 0, 0.2487, 0], ["Rh", "8l", 0, 0.2511, 0.3343], ["Cu", "2b", 0, 0.5, 0.5], ["Zn", "2c", 0.5, 0.5, 0], ["Zn", "4i", 0, 0, 0.1662], ["Zn", "4j", 0.5, 0, 0.3331]]}}, "notes_on_the_results": {"notes": ["No lower state came from starting with parallel or opposed spins."]}, "run_times": {"relaxation_and_ground_state": ["The learned potential PET-MAD, first guess at the structure, which DFT may not use (12 atoms): 8 s on 4 vCPUs (Intel Xeon).", "r²SCAN single point, 9 runs (12 atoms): from 13 s (64 k-points, spin-polarised) to 29 s (192 k-points, spin-polarised, light settings) on 4 vCPUs, summing to 3.2 min.", "r²SCAN single point, 2 runs (24 atoms, 96 k-points, spin-polarised, light settings): 15 to 16 s each on 16 vCPUs (AMD EPYC).", "r²SCAN relaxation (12 atoms, 243 k-points, 5 steps): 10 s on 16 vCPUs (AMD EPYC).", "r²SCAN single point with band energies (12 atoms, 320 k-points, bands at 235 k-points): 13 s on 16 vCPUs (AMD EPYC).", "Together these used 28 vCPU-minutes."]}}